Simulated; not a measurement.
{"formula": "CdInICl2", "space_group": "P2_1/m", "property": "spin–orbit splittings at the band edges", "method": {"name": "r²SCAN with spin–orbit coupling", "program": "dft", "known_error": "In our tests on 11 semiconductors with no atom heavier than tellurium, r²SCAN's split-off energies were typically 5% under the measured ones (in Carrier and Wei, arXiv:cond-mat/0403409), while its gaps are usually too narrow, and its spin splittings have had only one test against measurement (Sakano et al., arXiv:1205.3005)."}, "notes": ["The bands, and so the gap, were made self-consistent with spin–orbit coupling, with no atom moved.", "The crystal has an inversion, which with time reversal keeps every level twofold, so no band's spins are split.", "Coordinates of k are in the reciprocal axes of the conventional cell.", "The remaining notes are on the crystal's structure and ground state.", "The gap of a halide in r²SCAN+rVV10 is typically 25 to 35% too narrow, by our tests."], "caution": "The crystal's structure or ground state is in some doubt; see the notes after the results.", "structure": {"cell": {"a": 8.43, "b": 4.966, "c": 7.198, "beta": 85.24}, "sites": [["Cd", "2e", 0.0906, 0.25, 0.2038], ["In", "2e", 0.3025, 0.25, 0.7207], ["I", "2e", 0.4141, 0.25, 0.2707], ["Cl", "2e", 0.8612, 0.25, 0.4391], ["Cl", "2e", 0.8847, 0.25, 0.933]], "relaxed_in": "r²SCAN+rVV10", "starting_structure": "a calculated one from the Alexandria database"}, "values": {"r²SCAN_gap_without_the_coupling_eV": 2.41, "r²SCAN_gap_with_the_coupling_eV": 2.36, "valence_top_at": "near k = (0, 0.33, 0.5)", "conduction_bottom_at": "near k = (0.38, 0, −0.29)", "valence_spin_splitting_meV": 0, "valence_spin_splitting_coefficient_α_eV_Å": 0, "conduction_spin_splitting_meV": 0, "conduction_spin_splitting_coefficient_α_eV_Å": 0}, "ground_state": {"method": "r²SCAN+rVV10", "program": "dft", "energy_above_hull_meV_per_atom": 68, "magnetic_order": "none"}, "notes_on_the_results": {"notes": ["Without the coupling, neither edge is a threefold level that lies clear of the other bands, so no split-off energy is given.", "The remaining notes are on the crystal's structure and ground state.", "The crystal's relaxation moved far from the starting structure.", "The crystal's strongest bonds, judged by their lengths, formed layers before its relaxation, and now form a three-dimensional network."]}, "run_times": {"this_property": ["r²SCAN single point, 2 runs (10 atoms): 4 s (32 k-points) and 9 s (144 k-points) on 4 vCPUs (AMD EPYC).", "r²SCAN single point with band energies (10 atoms, 32 k-points, bands at 94 k-points): 5 s on 16 vCPUs (AMD EPYC).", "r²SCAN single point with band energies, 2 runs (10 atoms, 32 k-points): 4 s (bands at 10 k-points) and 7 s (bands at 37 k-points) on 4 vCPUs (AMD EPYC).", "r²SCAN+SOC single point with band energies (10 atoms, 32 k-points, with a search for the band edges over many further k-points): 6 s on 16 vCPUs (AMD EPYC).", "Together these used 4.5 vCPU-minutes."]}}